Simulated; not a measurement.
{"formula": "Ag2CdI4", "space_group": "I-42m", "property": "Seebeck coefficient against doping and temperature", "of": {"carriers": "holes"}, "method": {"name": "Boltzmann equation at a constant relaxation time, on r²SCAN's bands with spin–orbit coupling and without rVV10", "program": "The DFT code and BoltzTraP2 26.3.1", "known_error": "In our only tests with gaps over 1 eV in r²SCAN, on three oxides and TiCoSb, whose gaps reach 2.2 eV, it fell short of all 14 measured coefficients, typically by a third."}, "notes": ["BoltzTraP2 interpolated the bands from 84 k-points that symmetry leaves distinct, and misses further points near the edges by about 1 meV.", "Each mass is that of one parabolic band with as many holes and the same conductivity or Seebeck coefficient.", "The values without an axis are for grains of all orientations side by side.", "While one sign of carrier conducts, the coefficient depends on how the relaxation time changes with energy, and not on its length. The second set of values has scattering in proportion to the density of states, which in doped crystals missed measurements by more, nearly always falling short, and sometimes had the wrong sign.", "The highest power factor is sought among the dopings of 10¹⁷ to 10²¹ per cm³ that give the coefficient the carriers' own sign, and leave the Fermi level within 0.5 eV of the gap.", "Doping only moves the Fermi level in the static crystal's bands, which is crude at 10²¹ per cm³. Phonon drag and polarons are left out, and whether the crystal can be so doped or so heated isn't calculated.", "The remaining notes are on the crystal's structure and ground state.", "r²SCAN+rVV10 puts Cu's and Ag's filled d levels too high, so such a compound's gap is typically 1 to 2 eV too narrow, and can close.", "With spin–orbit coupling a gap in r²SCAN+rVV10 is usually too narrow, so it needn't be nearer the real one than the gap without."], "structure": {"cell": {"a": 6.386, "c": 12.574}, "sites": [["Ag", "4d", 0, 0.5, 0.25], ["Cd", "2a", 0, 0, 0], ["I", "8i", 0.2339, 0.2339, 0.384]], "relaxed_in": "r²SCAN+rVV10", "starting_structure": "a calculated one from the Materials Project"}, "values": {"net_doping_per_cm3": [1e+18, 1e+19, 1e+20, 1e+21], "seebeck_coefficient_microvolt_per_K": {"300 K": [510, 319, 160, 49], "600 K": [632, 435, 247, 94], "900 K": [692, 494, 299, 125]}, "seebeck_coefficient_with_scattering_by_density_of_states_microvolt_per_K": {"300 K": [399, 214, 92, 20], "600 K": [538, 342, 169, 43], "900 K": [608, 411, 223, 66]}, "seebeck_coefficient_by_axis_microvolt_per_K": {"a": {"300 K": [504, 314, 158, 50], "600 K": [631, 434, 246, 95], "900 K": [692, 494, 300, 127]}, "c": {"300 K": [525, 332, 164, 48], "600 K": [636, 438, 247, 91], "900 K": [691, 493, 298, 121]}}, "conductivity_over_relaxation_time_1e18_per_ohm_m_s": {"300 K": [0.029, 0.28, 2.7, 24], "600 K": [0.026, 0.26, 2.6, 23], "900 K": [0.024, 0.24, 2.4, 21]}, "conductivity_over_relaxation_time_by_axis_1e18_per_ohm_m_s": {"a": {"300 K": [0.031, 0.3, 2.7, 25], "600 K": [0.027, 0.27, 2.6, 24], "900 K": [0.025, 0.25, 2.4, 22]}, "c": {"300 K": [0.025, 0.25, 2.5, 23], "600 K": [0.024, 0.24, 2.4, 22], "900 K": [0.023, 0.22, 2.2, 19]}}, "fermi_level_below_the_valence_band_top_eV": {"300 K": [-0.08, -0.02, 0.06, 0.25], "600 K": [-0.23, -0.11, 0.02, 0.23], "900 K": [-0.41, -0.23, -0.04, 0.2]}, "conductivity_mass_in_electron_masses": {"300 K": [0.98, 1.0, 1.1, 1.2], "600 K": [1.1, 1.1, 1.1, 1.2], "900 K": [1.2, 1.2, 1.2, 1.3]}, "seebeck_mass_in_electron_masses": {"300 K": [1.1, 1.2, 1.4, 1.7], "600 K": [1.5, 1.5, 1.5, 1.7], "900 K": [1.6, 1.6, 1.6, 1.6]}, "highest_power_factor_over_relaxation_time_1e10_W_per_m_K2_s": {"300 K": 7.6, "600 K": 22, "900 K": 34}, "doping_at_that_power_factor_per_cm3": {"300 K": 2e+20, "600 K": 5e+20, "900 K": 7e+20}, "seebeck_coefficient_at_that_power_factor_microvolt_per_K": {"300 K": 109, "600 K": 130, "900 K": 154}, "gap_of_these_bands_eV": 1.97}, "ground_state": {"method": "r²SCAN+rVV10", "program": "dft", "energy_above_hull_meV_per_atom": 21, "magnetic_order": "none"}, "notes_on_the_results": {"notes": ["The bands have a gap of 1.97 eV, against a gap of 2.21 eV without spin–orbit coupling.", "Within 0.3 eV of their top, the valence bands have maxima at Γ (one valley) and at Γ (one valley, 0.07 eV lower)."]}, "run_times": {"this_property": ["r²SCAN single point, 2 runs (7 atoms): 9 s (32 k-points) and 11 s (147 k-points) on 4 vCPUs (AMD EPYC).", "r²SCAN single point with band energies, 2 runs (7 atoms, 32 k-points): 7 s (bands at 3 k-points) and 20 s (bands at 39 k-points) on 4 vCPUs (AMD EPYC).", "r²SCAN+SOC single point with band energies, 3 runs (7 atoms, 32 k-points): from 6 s (bands at 22 k-points) to 40 s (bands at 70 k-points) on 16 vCPUs, summing to 53 s.", "BoltzTraP2, band interpolation and Boltzmann transport (7 atoms, 12 bands, 84 irreducible k-points): 5 s on 4 vCPUs (AMD EPYC).", "BoltzTraP2, band interpolation and search for valleys (7 atoms, 12 bands, 84 irreducible k-points): 3 s on 4 vCPUs (AMD EPYC).", "Together these used 18 vCPU-minutes."]}}